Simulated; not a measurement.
{"formula": "AuBr", "space_group": "I4_1/amd", "property": "Mössbauer parameters", "of": {"nucleus": "197Au"}, "method": {"name": "r²SCAN+rVV10", "program": "dft", "known_error": "Those of linear gold(I) were 11 to 38% too small, and those of square-planar gold(III) up to 1.9 mm/s off, most of all where the measured one is near zero."}, "notes": ["Spin–orbit coupling is left out, which can move the gradients at and beside Au. In our tests it moved some heavy elements' by next to nothing, and Bi's in Bi₂Se₃ by over half.", "The remaining notes are on the crystal's structure and ground state.", "A real form can lie above another if it is made at high pressure or temperature. DFT can also misrank two forms, as r²SCAN puts rutile above anatase, and hcp Co above bcc.", "In our tests on compounds of Rh, Ir, Pd, Pt or Au with oxygen or a halogen, the gap in r²SCAN+rVV10 was typically 30 to 50% narrower than HSE06's, which may itself be too wide.", "With spin–orbit coupling a gap in r²SCAN+rVV10 is usually too narrow, so it needn't be nearer the real one than the gap without."], "structure": {"origin_choice": 2, "cell": {"a": 6.946, "c": 9.143}, "sites": [["Au", "8c", 0, 0, 0], ["Br", "8e", 0, 0.25, 0.1848]], "relaxed_in": "r²SCAN+rVV10", "starting_structure": "a measured one from the Crystallography Open Database"}, "values": {"sites": {"Au": {"isomer_shift_mm_per_s": null, "quadrupole_splitting_mm_per_s": -3.44, "Vzz_1e21_V_per_m2": -32.4, "asymmetry": 0.04, "Vzz_axis": "towards a neighbouring Br"}}}, "ground_state": {"method": "r²SCAN+rVV10", "program": "dft", "energy_above_hull_meV_per_atom": 34, "magnetic_order": "none"}, "notes_on_the_results": {"notes": ["The parameters are for atoms at rest. Velocities are for the γ ray of 77.3 keV. The splitting has the sign of eQVzz, for the ground level's tabulated quadrupole moment Q of +547 mb (Stone, IAEA, INDC(NDS)-0833, 2021).", "At Au the isomer shift comes out as −0.24 mm/s.", "By Löwdin's projections in the DFT code, Au's d orbitals hold 9.75 electrons, and dxy + dx²−y² − (dxz + dyz)/2 − dz² is +0.20, with z along the axis of Vzz. These counts move charge from anions to cations, so they compare only between sites with like neighbours, and to about 0.03 electron. A positive imbalance makes Vzz more positive, but uneven p orbitals, which aren't counted, often outweigh it.", "The isomer shift is against a source in Pt, from the density at the nucleus by a straight line that is fitted to the measured shifts of 12 sites. It misses those by nearly a fifth of their range, so the shift isn't given as a value.", "The remaining notes are on the crystal's structure and ground state.", "Another structure of this formula, a measured one (COD 1510610) in space group P4_2/ncm, lies 25 meV per atom below the crystal."]}, "run_times": {"this_property": ["r²SCAN+rVV10 single point with electric field gradients (8 atoms, 192 k-points): 13 s on 4 vCPUs (Intel Xeon).", "r²SCAN+rVV10 single point (8 atoms, 192 k-points): 14 s on 4 vCPUs (AMD EPYC).", "Together these used 1.8 vCPU-minutes."]}}